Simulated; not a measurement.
{"formula": "Y2PdPtAl4", "space_group": "Amm2", "property": "electric field gradients and quadrupole couplings", "method": {"name": "r²SCAN", "program": "our DFT code", "known_error": "These runs use's own PAW data, which differ from the ground state's."}, "notes": ["The gradients are for atoms at rest. Vzz is the tensor's principal value of largest size. A coupling is the size of eQVzz/h, for the isotope's tabulated quadrupole moment Q (Stone, IAEA, INDC(NDS)-0833, 2021). A site's number counts its element's sites in the structure's order.", "Spin–orbit coupling is left out, which can move the gradients at and beside Pt. In our tests it moved some heavy elements' by next to nothing, and Bi's in Bi₂Se₃ by over half.", "We haven't compared a gradient at Pt with measurement, so the known error doesn't cover it."], "caution": "Some of these results are doubtful; see the notes after them.", "values": {"sites": {"Y1": {"Vzz_1e21_V_per_m2": -6.82, "asymmetry": 0.95}, "Y2": {"Vzz_1e21_V_per_m2": -8.4, "asymmetry": 0.69}, "Pd": {"Vzz_1e21_V_per_m2": 4.1, "asymmetry": 0.25, "isotope": "105Pd", "quadrupole_coupling_size_MHz": 65.4, "highest_NQR_line_MHz": 19.4}, "Pt": {"Vzz_1e21_V_per_m2": 13.6, "asymmetry": 0.02, "Vzz_axis": "along a"}, "Al1": {"Vzz_1e21_V_per_m2": 2.05, "asymmetry": 0.34, "isotope": "27Al", "quadrupole_coupling_size_MHz": 7.26, "highest_NQR_line_MHz": 2.13}, "Al2": {"Vzz_1e21_V_per_m2": 2.29, "asymmetry": 0.04, "isotope": "27Al", "quadrupole_coupling_size_MHz": 8.12, "highest_NQR_line_MHz": 2.44}}}, "structure": {"cell": {"a": 6.931, "b": 4.242, "c": 10.356}, "sites": [["Y", "2a", 0, 0, 0], ["Y", "2b", 0.5, 0, 0.1364], ["Pd", "2a", 0, 0, 0.2796], ["Pt", "2b", 0.5, 0, 0.8561], ["Al", "4c", 0.1962, 0, 0.7158], ["Al", "4c", 0.3042, 0, 0.419]], "relaxed_in": "r²SCAN", "starting_structure": "a calculated one from the Open Quantum Materials Database"}, "ground_state": {"method": "r²SCAN", "program": "our DFT code", "energy_above_hull_meV_per_atom": 1, "magnetic_order": "none"}, "notes_on_the_results": {"notes": ["By Löwdin's projections in our DFT code, Pt's d orbitals hold 8.98 electrons, and dxy + dx²−y² − (dxz + dyz)/2 − dz² is +0.03, with z along the axis of Vzz. These counts move charge from anions to cations, so they compare only between sites with like neighbours, and to about 0.03 electron. A positive imbalance makes Vzz more positive, but uneven p orbitals, which aren't counted, often outweigh it.", "The gradient at Pd and Pt is what is left of large parts that cancel. In our repeats of gradients over 0.3 × 10²¹ V/m² that passed our other checks, our DFT code's and VASP's sizes differed by over a quarter at 3 of 36 sites of Pd.", "At Y1, Y2, Pd, Al1 and Al2, a coarser mesh of k-points may change the gradient by up to a quarter, or by 0.04 × 10²¹ V/m² where it is small.", "Where the asymmetry is near 1, Vzz's sign and axis say little."]}, "run_times": {"this_property": ["Our DFT code, r²SCAN single point with electric field gradients (8 atoms, 2,700 k-points): 1.8 min on 4 vCPUs (Intel Xeon).", "Our DFT code, r²SCAN single point with electric field gradients on a coarser k-mesh as a check (8 atoms, 1,344 k-points): 1.8 min on 4 vCPUs (Intel Xeon).", "Our DFT code, r²SCAN single point (8 atoms, 576 k-points): 33 s on 4 vCPUs (AMD EPYC).", "Together these used 16 vCPU-minutes."]}}